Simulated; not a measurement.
{"formula": "CaFe4Sn6", "space_group": "I-42m", "property": "Mössbauer parameters", "of": {"nucleus": "119Sn"}, "method": {"name": "r²SCAN", "program": "dft", "known_error": "In our tests its isomer shifts missed 27 measured ones by 0.12 mm/s on average, and its splittings were typically a quarter off, and too large for tin(II)."}, "notes": ["The parameters are for atoms at rest. Velocities are for the γ ray of 23.87 keV. The splitting has the sign of eQVzz, for the excited level's tabulated quadrupole moment Q of −132 mb (Stone, IAEA, INDC(NDS)-0833, 2021). A site's number counts its element's sites in the structure's order.", "The hyperfine field rests on the calculated magnetic order, leaves out its orbital and dipolar parts, and isn't given as a value. At Sb in Pd₂MnSb it was 15% too large (Phys. Rev. C 13, OSTI 7362589).", "The isomer shift is against CaSnO₃ or SnO₂, from the density at the nucleus by a straight line that is fitted to the measured shifts of 27 sites. How well it ranks similar crystals hasn't been tested.", "Spin–orbit coupling is left out, which can move the gradients at and beside Sn. In our tests it moved some heavy elements' by next to nothing, and Bi's in Bi₂Se₃ by over half.", "The gradients are those of the magnetic state, whose order, uneven filling of the orbitals or slight distortion can give a site a gradient or an asymmetry that the structure's symmetry forbids.", "A range runs over a site's atoms, which the magnetic state makes differ.", "The remaining notes are on the crystal's structure and ground state.", "r²SCAN puts the magnetic metals Cr, Fe and Co too low in energy beside many of their compounds, so one that has been made can seem unstable, most of all where that element is among its competing phases. r²SCAN puts grey tin, the reference for Sn, about 0.1 eV per atom too far below white tin, the metal (against the real difference in Mehl et al., arXiv:2010.07168). So a metal's formation energy can be about 0.1 eV too high for each Sn atom, as our fit to measured intermetallics also finds, with a wide scatter. That changes its energy above the hull only where elemental Sn is a competing phase.", "r²SCAN can give a metal moments that are too large, or that the real one lacks, and can choose the wrong order."], "caution": "The crystal's structure or ground state is in some doubt; see the notes after the results.", "structure": {"cell": {"a": 6.849, "c": 9.586}, "sites": [["Ca", "2a", 0, 0, 0], ["Fe", "8i", 0.1514, 0.1514, 0.4308], ["Sn", "4c", 0, 0.5, 0], ["Sn", "8i", 0.1883, 0.1883, 0.7136]], "relaxed_in": "r²SCAN", "starting_structure": "a guess, made by putting other elements into a known structure and scaling its cell"}, "values": {"sites": {"Sn1": {"isomer_shift_mm_per_s": 2.03, "quadrupole_splitting_mm_per_s": -1.69, "Vzz_1e21_V_per_m2": 19.4, "asymmetry": 0.56, "Vzz_axis": "along c", "contact_hyperfine_field_T": null}, "Sn2": {"isomer_shift_mm_per_s": {"from": 2.12, "to": 2.18}, "quadrupole_splitting_mm_per_s": {"from": 1.66, "to": 1.9}, "Vzz_1e21_V_per_m2": {"from": -22.8, "to": -19.6}, "asymmetry": {"from": 0.2, "to": 0.35}, "Vzz_axis": "towards a neighbouring Fe", "contact_hyperfine_field_T": null}}, "mean_isomer_shift_mm_per_s": 2.11}, "ground_state": {"method": "r²SCAN", "program": "dft", "energy_above_hull_meV_per_atom": 156, "magnetic_order": "antiferromagnetic", "kind_of_order_is_decided_in_this_method": false}, "notes_on_the_results": {"notes": ["At Sn1 the calculation gives a contact hyperfine field of zero.", "At Sn2 the calculation gives a contact hyperfine field of size 5.2 to 36.9 T.", "By Löwdin's projections, Sn1's valence shell holds 1.50 s and 2.82 p electrons, of which the p orbital along the axis of Vzz holds 0.77 electrons, and the two across it 1.02 each on average; Sn2's valence shell holds 1.56 s and 2.76 p electrons, of which the p orbital along the axis of Vzz holds 1.10 electrons, and the two across it 0.83 each on average. These counts move charge from anions to cations, so they compare only between sites with like neighbours, and to about 0.03 electron. In our tests such counts followed large changes of a gradient, but not always those of about 10%. In a few test crystals an s electron was worth about +3.6 mm/s of shift, and a p electron −0.4.", "The remaining notes are on the crystal's structure and ground state.", "The magnetic order is undecided, since the lowest states are too close to rank with confidence.", "In its magnetic order, a distortion strains the crystal by up to 1.8% and shifts atoms by up to 0.09 Å, which is averaged out in the structure that is given."]}, "run_times": {"this_property": ["r²SCAN single point with electric field gradients, 2 runs (22 atoms, spin-polarised): 85 s (192 k-points) and 3.9 min (500 k-points) on 16 vCPUs (AMD EPYC).", "r²SCAN single point (22 atoms, 192 k-points, spin-polarised): 1.8 min on 16 vCPUs (AMD EPYC).", "Together these used 1.9 vCPU-hours."]}}